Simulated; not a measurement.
{"formula": "Rh6CuAl5", "space_group": "Cmmm", "property": "electric field gradients and quadrupole couplings", "method": {"name": "r²SCAN", "program": "dft", "known_error": "In our tests on 74 crystals, 83 quadrupole couplings of various elements lay typically 10% from the measured ones, and within 25% four times in five, though small ones can be far off."}, "notes": ["The gradients are for atoms at rest. Vzz is the tensor's principal value of largest size. A coupling is the size of eQVzz/h, for the isotope's tabulated quadrupole moment Q (Stone, IAEA, INDC(NDS)-0833, 2021). A site's number counts its element's sites in the structure's order."], "caution": "Some of these results are doubtful; see the notes after them.", "values": {"sites": {"Rh1": {"Vzz_1e21_V_per_m2": 3.26, "asymmetry": 0.41}, "Rh2": {"Vzz_1e21_V_per_m2": -2.3, "asymmetry": 0.29}, "Cu": {"Vzz_1e21_V_per_m2": -0.42, "asymmetry": 0.45, "Vzz_axis": "along a", "isotope": "63Cu", "quadrupole_coupling_size_MHz": 2.25, "highest_NQR_line_MHz": 1.16}, "Al1": {"Vzz_1e21_V_per_m2": 0.65, "asymmetry": 0.11, "isotope": "27Al", "quadrupole_coupling_size_MHz": 2.29, "highest_NQR_line_MHz": 0.686}, "Al2": {"Vzz_1e21_V_per_m2": 0.15, "asymmetry": 0.04, "isotope": "27Al", "quadrupole_coupling_size_MHz": 0.523, "highest_NQR_line_MHz": 0.157}, "Al3": {"Vzz_1e21_V_per_m2": 0.26, "asymmetry": 0.84, "isotope": "27Al", "quadrupole_coupling_size_MHz": 0.939, "highest_NQR_line_MHz": 0.255}}}, "structure": {"cell": {"a": 4.198, "b": 12.592, "c": 5.942}, "sites": [["Rh", "4k", 0, 0, 0.254], ["Rh", "8n", 0, 0.3317, 0.2501], ["Cu", "2b", 0.5, 0, 0], ["Al", "2c", 0.5, 0, 0.5], ["Al", "4i", 0, 0.163, 0], ["Al", "4j", 0, 0.1672, 0.5]], "relaxed_in": "r²SCAN", "starting_structure": "a guess, made by putting other elements into another crystal's structure, and relaxing or resizing it with learned potentials"}, "ground_state": {"method": "r²SCAN", "program": "dft", "energy_above_hull_meV_per_atom": 0, "magnetic_order": "none"}, "notes_on_the_results": {"notes": ["At Cu, a coarser mesh of k-points changes the gradient by 10%.", "By Löwdin's projections, Cu's d orbitals hold 9.72 electrons, and dxy + dx²−y² − (dxz + dyz)/2 − dz² is 0.00, with z along the axis of Vzz. These counts move charge from anions to cations, so they compare only between sites with like neighbours, and to about 0.03 electron. A positive imbalance makes Vzz more positive, but uneven p orbitals, which aren't counted, often outweigh it.", "At Rh1, Rh2, Al1, Al2 and Al3, a coarser mesh of k-points may change the gradient by up to a quarter, or by 0.04 × 10²¹ V/m² where it is small.", "Where the asymmetry is near 1, Vzz's sign and axis say little."]}, "run_times": {"this_property": ["r²SCAN single point with electric field gradients (12 atoms, 1,200 k-points): 16 s on 16 vCPUs (AMD EPYC).", "r²SCAN single point with electric field gradients (12 atoms, 540 k-points): 23 s on 4 vCPUs (AMD EPYC).", "r²SCAN single point (12 atoms, 540 k-points): 34 s on 4 vCPUs (AMD EPYC).", "Together these used 8.1 vCPU-minutes."]}}